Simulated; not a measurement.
{"formula": "Co3GaAl3", "space_group": "R-3m", "property": "magnetic ground state among collinear orders", "method": {"name": "r²SCAN", "program": "our DFT code", "known_error": "On metals of V to Ni other than oxides and halides in our tests, it told rightly whether a magnet has a net moment or is an antiferromagnet in 82 of 96, made strong magnets' net moments 14% too large on average, and gave moments to 13 of 22 that have no magnetic order. Its competing phases and elements may have used any of our builds. Put on one zero, their energies agreed within 0.13 meV per atom in nine of ten, but about one magnetic run in fifty ended in another state."}, "notes": ["The moments are spins alone, and a site's is that within a sphere whose radius is about 0.4 of its atom's shortest bond.", "r²SCAN puts the magnetic metals Cr, Fe and Co too low in energy beside many of their compounds, so one that has been made can seem unstable, most of all where that element is among its competing phases.", "Plain r²SCAN's moments in the antiferromagnetic metals that we tested were about right where the measured ones are large, but 1 to 2 μB too high where those are about 2 μB or less. Plain r²SCAN also gives moments, small or large, to many metals that have no magnetic order."], "caution": "Some of these results are doubtful; see the notes after them.", "structure": {"cell": {"a": 7.969, "c": 4.896}, "sites": [["Co", "9d", 0.5, 0, 0.5], ["Ga", "3a", 0, 0, 0], ["Al", "9e", 0.5, 0, 0]], "relaxed_in": "r²SCAN", "starting_structure": "a calculated one from the Alexandria database"}, "values": {"magnetic_order": "antiferromagnetic", "kind_of_order_is_decided_in_this_method": false, "net_moment_μB_per_formula_unit": 0.0, "site_moments_μB": {"Co": [0.68, -0.68, 0.44, -0.44]}, "list_of_orders": [{"order": "the ground state's order (spins opposed in 1/3 of the Co–Co pairs at 2.82 Å, 2/3 at 3.99 Å and all at 4.88 Å)", "energy_meV_per_magnetic_atom": -0.5}, {"order": "parallel spins (0.4 μB on Co)", "energy_meV_per_magnetic_atom": 0}, {"order": "spins opposed in 2/3 of the Co–Co pairs at 2.82 Å, 2/3 at 3.99 Å and none at 4.88 Å", "energy_meV_per_magnetic_atom": 8.5}, {"order": "spins opposed in 1/3 of the Co–Co pairs at 2.82 Å, half at 3.99 Å and half at 4.88 Å (0.4 μB on Co)", "energy_meV_per_magnetic_atom": 19.0}]}, "ground_state": {"method": "r²SCAN", "program": "our DFT code", "energy_above_hull_meV_per_atom": 111}, "repeats": [{"of": "relaxation and ground state", "report": ["VASP relaxed Co₃GaAl₃ again in r²SCAN, from our DFT code's structure but with its own starting spins, with VASP's own PAW files and energies of the elements. Our DFT code's values are in brackets.", "It has space group R-3m, with a = 7.964 Å (7.969 Å), c = 4.891 Å (4.896 Å).", "Formation energy: −0.350 eV per atom (−0.350).", "Volume: 12.79 Å³ per atom (12.82).", "Gap: 0.00 eV (0.00).", "Net moment: 0.00 μB per formula unit (0.00).", "Largest site moment: 0.69 μB (0.68).", "Magnetism: undecided, since the lowest states are too close to rank with confidence. One has a net moment of 0.9 μB per formula unit, and the results here are for another, which is antiferromagnetic, with no net moment. Spins are opposed in 1/3 of the Co–Co pairs at 2.82 Å and in 2/3 at 3.99 Å. The moments within atomic spheres, whose radii are about 0.4 of each atom's shortest bond and so grow with it, are Co ±0.69 and ±0.45 μB.", "This is the lowest state found from eight collinear starts. On the structure relaxed from parallel spins, rougher runs with fewer k-points give the states these energies in meV per Co, by the share of Co–Co pairs that are opposed: parallel (0.4 μB on Co), 0; this order (1/3 at 2.82 Å, 2/3 at 3.98 Å and all at 4.88 Å), +8.2; 2/3 at 2.82 Å, 2/3 at 3.98 Å and none at 4.88 Å, +8.5; 1/3 at 2.82 Å, half at 3.98 Å and half at 4.88 Å, +27. With each relaxed and with the full k-points, this state lies 5.0 meV per Co below parallel spins. The list leaves out further states, from +36 up.", "This order strains the crystal by up to 1.3%, which is averaged out in the structure above."], "run_times": {"this_calculation": ["VASP, r²SCAN single point, 6 runs (light settings): from 2.1 min (7 atoms, 4×4×4 k-mesh, spin-polarised) to 20 min (14 atoms, 128 k-points, spin-polarised) on 4 vCPUs (AMD EPYC), summing to 43 min.", "VASP, r²SCAN single point, 8 runs (spin-polarised): from 5.1 min (7 atoms, 8×8×8 k-mesh) to 35 min (14 atoms, 256 k-points) on 16 vCPUs, summing to 93 min.", "The learned potential PET-OMat, finite-difference Hessian to precondition DFT's relaxation, 4 runs: from 9 s (7 atoms) to 14 s (14 atoms) on 4 vCPUs, summing to 43 s.", "VASP, r²SCAN relaxation, 3 runs (spin-polarised): from 4.4 min (7 atoms, 6×6×6 k-mesh, 2 steps) to 19 min (14 atoms, 108 k-points, 3 steps) on 16 vCPUs, summing to 39 min.", "VASP, r²SCAN relaxation (14 atoms, 256 k-points, spin-polarised, 2 steps): 22 min on 32 vCPUs (AMD EPYC).", "VASP, r²SCAN single point with band energies (14 atoms, 256 k-points, bands at 187 k-points, spin-polarised): 26 min on 32 vCPUs (AMD EPYC).", "Together these used 64 vCPU-hours."]}}], "notes_on_the_results": {"notes": ["By their coarse meshes of k-points, the list's energies can be several meV off.", "The magnetic order is undecided, since the lowest states are too close to rank with confidence. One of them has a net moment of 1.0 μB per formula unit, and the values are for another. Spins are opposed in 1/3 of the Co–Co pairs at 2.82 Å and in 2/3 at 3.99 Å.", "This is the lowest state found from eight collinear starts. The list's distances and energies, per Co, are from rougher runs with fewer k-points, on the structure relaxed from parallel spins. With the two compared states relaxed and with the full k-points, this state lies 1.8 meV per Co below parallel spins. The list leaves out further states, from +33 up.", "In its magnetic order, a distortion strains the crystal by up to 1.2%, which is averaged out in the structure that is given."]}}